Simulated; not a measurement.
{"formula": "SbPoBr", "space_group": "P3m1", "property": "refractive index and optical absorption", "method": {"name": "r²SCAN+rVV10 by independent particles, moved to HSE06's gap, without excitons, local fields, phonons or spin–orbit coupling", "program": "dft", "known_error": "In our test on PbTe, whose gap spin–orbit coupling nearly closes, this method falsely made it a solar cell of 28% efficiency."}, "notes": ["Local fields would lower the index and the absorption most for light polarised perpendicular to its layers. In our tests on four layered semiconductors, that index less the one within the layers was 0.2 to 0.6 too high, so a large birefringence may be half the real one, and a small one many times too small or of the wrong sign. If p, d or f levels of Sb and Po form a band edge, spin–orbit coupling mixes them, which can shrink the spread between polarisations.", "The onsets share the error of HSE06's gap. We have no test against measurement on compounds of Po or At, and in our tests on 56 of Tl, Pb or Bi, HSE06 without spin–orbit coupling missed the measured gap by 0.5 eV on average, and was usually too wide.", "The remaining notes are on the crystal's structure and ground state.", "Nearly all the compounds of Po from which the hull is built are copies of like elements' compounds, so a missing competing phase is likelier than usual.", "Without spin–orbit coupling, the gap in r²SCAN+rVV10 of a compound of Pb, Bi or Po can be far wider than the real one, as it is in PbTe and Bi₂Te₃.", "With spin–orbit coupling a gap in r²SCAN+rVV10 is usually too narrow, so it needn't be nearer the real one than the gap without."], "caution": "Some of these results are doubtful; see the notes after them.", "structure": {"cell": {"a": 4.251, "c": 6.468}, "sites": [["Sb", "1a", 0, 0, 0], ["Po", "1b", "1/3", "2/3", 0.2742], ["Br", "1c", "2/3", "1/3", 0.7044]], "relaxed_in": "r²SCAN+rVV10", "starting_structure": "a guess, made by putting other elements into another crystal's structure, with its cell estimated from like compounds, by learned potentials and a fit to DFT's volumes"}, "values": {"refractive_index_at_long_wavelengths": 3.74, "electronic_permittivity": 14.0, "refractive_index_at_589_nm": 4.79, "refractive_index_at_589_nm_by_polarisation": {"across c": 5.07, "along c": 4.19}, "birefringence_at_long_wavelengths": 0.273, "birefringence_at_589_nm": 0.883, "abbe_number": null, "onset_of_direct_absorption_at_1_per_μm_eV": 1.12, "onset_above_band_gap_eV": 0.47, "onset_of_direct_absorption_at_10_per_μm_eV": 1.75, "direct_absorption_at_589_nm_per_μm": 21, "efficiency_of_an_ideal_solar_cell_0.5_μm_thick_by_direct_absorption_percent": 16.2}, "ground_state": {"method": "r²SCAN+rVV10", "program": "dft", "energy_above_hull_meV_per_atom": 0, "magnetic_order": "none"}, "notes_on_the_results": {"notes": ["Spin–orbit coupling takes much of HSE06's gap, so this spectrum, which lacks it, may be far from the real one.", "Every transition is moved up by 0.22 eV, which makes the least direct gap 0.65 eV, as in HSE06. That is also its band gap.", "The transition across r²SCAN+rVV10's least direct gap, at A, is allowed: its Kane energy 2|p|²/m is 1.07 eV, as a mean over polarisations (0.00 across c and 3.2 along c).", "Direct absorption that is under 1 per μm, but can still matter in a thick piece, begins at the least direct gap of 0.65 eV.", "Some polarisation reaches 1 per μm at 0.77 eV, and at 1.19 eV all of them do, a spread of 0.42 eV. By axis, it is first reached at 1.19 eV across c and 0.77 eV along c.", "Up to 8 eV, the mean ε₂, smoothed by 0.1 eV, has a peak of 24 at 3.3 eV.", "Light of 589 nm lies above the direct gap, so the index there is the real part of a complex one, which we haven't tested and which can change fast with the wavelength. The mean index rises by 0.1359 from 656 to 486 nm, for an Abbe number of 27.9, which doesn't count, since the crystal absorbs at or near those wavelengths.", "Sunlight (AM1.5G) offers 61.1 mA/cm² above the band gap of 0.65 eV, of which a film 500 nm thick on a mirror, with no reflection at its front, absorbs 47.9. With only the radiative loss of a perfect absorber with that gap, a film's efficiency would be 16.2%.", "Where absorption is strong near so narrow a direct gap, a small error in that gap changes the index greatly, even at long wavelengths. So the index, the permittivity and any birefringence may be far off.", "Spin–orbit coupling, which is left out, leaves little or no band gap, and may move the onsets too. A solar cell's efficiency could be far from this one."]}, "run_times": {"this_property": ["HSE06 single point with band energies (3 atoms, 240 k-points, bands at 2 k-points): 39 s on 16 vCPUs (Intel Xeon).", "r²SCAN+rVV10 single point with independent-particle optics, 2 runs (3 atoms, 384 k-points): 20 s (1 k-point for the optics, 5 empty bands) and 6.3 min (19 empty bands, k·p interpolation between the k-points) on 4 vCPUs (Intel Xeon).", "Together these used 37 vCPU-minutes."]}}